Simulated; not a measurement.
{"material": "amorphous SiO₂/largely crystalline HfO₂ with an oxide layer of 75% Ce and 25% Sr", "family": "dipole layers between amorphous silica and largely crystalline hafnia", "design": {"dopant": "Sr", "codopant": "Ce", "share": 75}, "added_cations_1e14_per_cm2": {"Ce": 5.44, "Sr": 1.81}, "method": "Learned potentials made this structure. NEP89 quenched the two films, and PET-MAD relaxed them, and then, with every mass set to 25 u, melted the middle of the stack at 5000 K, held it at 3200 K for 4.5 ps, cooled it to 1400 K in 9 ps and then to 100 K, and relaxed it. r²SCAN at 500 eV (PAW, Γ point, dipole correction) then relaxed it for up to 12 steps, towards 0.12 eV/Å. Atoms tagged 0 stayed where the potentials put them, and those tagged 2 moved as one body. The undoped stacks' and crystalline oxides' values were calculated beforehand in the DFT code, with the same PAW files. A threshold shift is the vacuum step of a blank, which is the same stack with a layer of HfO₂, less this stack's.", "check_against_measurements": "This method missed its check: for six elements, differences between mean shifts were 0.32 V off, where 0.25 was allowed and predicting no change gives 0.44. That supports a large change's direction, and not its size. The other quantities are unchecked. No measured shift was compared for Ce. Measured with Sr alone, in other stacks: the most negative of five caps of unknown dose (Kirsch et al., Applied Physics Letters, 2008), whose shifts were 0.25 to 0.6 V in size (Sivasubramani et al., VLSI Symposium 2007).", "limits": "There is no silicon channel, gate metal or fixed charge, and the layer was put at the interface by hand. The potentials have no explicit long-range electrostatics. PET-MAD's energies favour large dipoles more than r²SCAN's do, so it probably exaggerates differences between layers. The slab's free faces can set its gap. The melt's height is fixed by an assumed volume for each oxide, which the added thickness mostly repeats.", "note": "This is one small glass. Its step scatters from glass to glass by 0.6 to 1.2 V, depending on the layer, so only the mean of many is a prediction. A state's shares are as the DFT code divides it among the atoms, and another division would give other shares.", "zero_of_the_shifts": "The blank only adds HfO₂ to HfO₂, which should shift nothing, yet its vacuum step lies 0.26 ± 0.05 V from that of the stack with no layer, for an unknown cause. So the zero of these shifts is unsure by about that much, and those from the blank were mostly more negative than the measured ones.", "threshold_shift_of_all_cells_V": {"mean": -0.599, "standard_error": 0.063, "cells": 122, "mean_from_the_stack_with_no_layer": -0.347}, "r2SCAN": {"vacuum_step_hafnia_less_silica_eV": -0.23, "slab_gap_eV": 0.956, "highest_filled_state_shares": {"Si": 0.0, "O": 0.95, "Hf": 0.05, "Ce": 0.0, "Sr": 0.0}, "lowest_empty_state_shares": {"Si": 0.0, "O": 0.03, "Hf": 0.0, "Ce": 0.97, "Sr": 0.0}, "threshold_shift_V": -1.603, "largest_force_left_eV_per_angstrom": 0.88, "dopants": {"Ce": {"effective_coordination_number": 4.87, "oxygen_bond_angstrom": 2.236, "share_of_its_oxygens_on_Si": 0.35, "share_of_its_oxygens_on_Hf": 0.52}, "Sr": {"effective_coordination_number": 5.11, "oxygen_bond_angstrom": 2.467, "share_of_its_oxygens_on_Si": 0.55, "share_of_its_oxygens_on_Hf": 0.27}}, "Si_O_Si_bridges": 43, "oxygens_on_one_Si": 10, "O_O_bonds": 0}, "structure_from_the_learned_potentials": {"cell_angstrom": [10.5, 10.5, 30.0], "elements": "Si O O O O Si O Si O O O O O O O O Si O O O O Si Si O Si Si Si Si O O O O O O O O O Si O O O Si Si O O O Si O Si Si Si Si O O Si O O O O O O O Si Si O O Si Si O Si O O Hf O O O Hf O O Hf O Hf Hf Hf O O O Hf Hf Hf O O O O O O O O O O O Hf O Hf Hf O O O Hf Hf O Hf O Hf O O O O O Hf Hf O O O O O Hf O O O O Hf Hf O Hf O O O O O O O Hf Hf O O O O Ce O Ce O O O Ce O O O Sr O O Ce Ce Sr Ce O", "tags": "1111100110011010000000000111011101111111110010011001101101101011000000012121111111212112121212121221222211211111112122222122211122122111222212221111111111111111111111", "positions_angstrom": [[2.71, 0.265, 11.456], [6.324, 4.392, 14.544], [0.14, 9.606, 16.268], [2.593, 9.769, 12.69], [4.119, 0.018, 10.682], [8.188, 0.898, 7.094], [1.486, 5.811, 5.445], [3.126, 2.51, 13.355], [0.273, 7.561, 11.525], [5.612, 6.841, 7.442], [10.018, 4.666, 8.704], [8.29, 3.441, 10.318], [3.678, 0.912, 18.955], [2.063, 1.444, 8.065], [8.642, 8.755, 10.741], [3.98, 1.221, 6.116], [5.26, 0.381, 6.687], [0.76, 6.857, 7.76], [5.217, 0.581, 8.288], [10.128, 4.132, 6.198], [8.543, 2.496, 7.421], [6.962, 6.324, 8.24], [1.515, 7.2, 6.354], [6.756, 0.891, 6.282], [4.861, 9.972, 9.396], [2.889, 8.32, 13.387], [9.225, 2.129, 10.709], [9.936, 2.082, 13.608], [9.312, 0.175, 6.12], [1.233, 5.428, 12.644], [6.692, 4.795, 12.069], [1.645, 7.954, 14.329], [3.102, 7.544, 6.568], [8.152, 0.985, 11.139], [4.344, 3.535, 12.944], [2.679, 1.784, 11.97], [6.25, 9.354, 10.007], [1.675, 4.99, 14.152], [1.586, 0.003, 10.312], [10.231, 1.626, 9.516], [6.589, 5.474, 9.581], [5.938, 3.712, 13.133], [1.259, 4.335, 6.158], [4.125, 8.691, 8.703], [1.59, 5.822, 10.036], [7.865, 5.227, 7.375], [2.407, 1.551, 6.435], [8.544, 5.786, 16.297], [9.168, 7.442, 11.583], [0.943, 5.465, 8.581], [9.067, 4.085, 7.453], [7.762, 9.147, 9.429], [9.418, 3.422, 14.4], [0.387, 9.993, 7.984], [7.418, 0.911, 12.633], [6.612, 2.312, 12.773], [1.448, 0.438, 5.739], [6.573, 10.148, 12.947], [3.141, 5.408, 14.702], [7.754, 7.709, 8.673], [10.104, 2.48, 12.024], [8.077, 10.421, 8.439], [7.611, 4.862, 10.707], [1.532, 6.531, 11.515], [0.643, 8.482, 5.802], [5.111, 9.277, 6.363], [0.287, 9.986, 6.361], [4.492, 8.036, 7.246], [2.027, 2.975, 5.701], [0.948, 0.635, 8.985], [1.867, 4.512, 7.662], [2.888, 7.32, 12.007], [8.508, 9.684, 23.016], [0.489, 5.436, 15.187], [4.627, 9.677, 24.503], [6.287, 7.798, 18.855], [10.209, 0.88, 20.321], [6.718, 9.562, 17.06], [1.222, 0.905, 18.758], [2.323, 6.198, 19.168], [6.116, 6.158, 20.733], [4.966, 7.903, 20.48], [0.673, 0.922, 24.113], [2.385, 9.713, 19.143], [7.392, 0.935, 22.733], [8.807, 7.899, 18.869], [6.07, 9.651, 20.596], [5.924, 0.93, 24.127], [7.546, 6.18, 19.258], [3.265, 6.168, 23.022], [6.423, 0.994, 18.93], [1.818, 9.67, 24.541], [6.071, 2.723, 20.687], [4.627, 6.171, 24.504], [3.55, 6.19, 20.871], [1.819, 6.167, 24.541], [8.13, 2.822, 17.167], [7.072, 6.183, 24.555], [1.822, 2.668, 24.54], [0.804, 6.2, 20.598], [4.677, 4.427, 22.539], [0.675, 7.92, 24.118], [4.673, 0.925, 22.541], [0.674, 4.42, 24.117], [2.385, 2.647, 19.071], [0.154, 2.095, 16.645], [4.63, 2.679, 24.496], [2.818, 2.878, 17.016], [7.548, 2.676, 19.111], [10.16, 7.96, 20.378], [1.108, 4.432, 18.762], [5.006, 0.961, 20.435], [3.697, 4.537, 18.857], [10.284, 4.412, 20.448], [9.92, 0.934, 22.53], [3.541, 2.735, 20.821], [9.924, 7.928, 22.534], [4.677, 7.919, 22.544], [9.877, 9.683, 24.488], [5.924, 4.43, 24.129], [8.51, 6.183, 23.022], [8.968, 4.572, 18.932], [7.395, 7.931, 22.736], [7.073, 2.681, 24.549], [7.07, 9.681, 24.546], [8.902, 0.702, 18.806], [5.0, 4.429, 20.432], [2.577, 6.346, 17.129], [2.146, 0.92, 22.725], [9.878, 6.178, 24.495], [8.806, 2.656, 20.776], [8.508, 2.684, 23.018], [3.263, 9.671, 23.024], [3.543, 9.653, 20.888], [7.46, 9.638, 19.09], [8.781, 9.638, 20.863], [9.922, 4.432, 22.533], [2.151, 7.918, 22.732], [7.395, 4.437, 22.738], [2.147, 4.419, 22.727], [0.83, 2.649, 20.53], [9.88, 2.68, 24.49], [5.926, 7.927, 24.131], [3.263, 2.671, 23.019], [8.646, 1.046, 13.722], [8.432, 7.342, 13.027], [6.414, 4.45, 18.844], [1.86, 3.375, 13.941], [0.989, 7.829, 16.354], [2.788, 9.499, 16.985], [8.401, 5.429, 14.383], [0.598, 1.16, 14.215], [4.292, 8.292, 14.171], [8.768, 6.207, 20.894], [9.939, 3.947, 16.906], [5.379, 6.437, 16.542], [1.112, 7.933, 18.747], [8.758, 5.992, 10.906], [8.62, 0.56, 16.214], [3.699, 7.964, 18.928], [3.504, 1.483, 14.532], [4.944, 8.413, 16.78], [1.887, 0.987, 15.944], [5.958, 8.094, 12.444], [4.106, 4.746, 16.474], [0.829, 9.664, 20.563]]}, "structure_after_r2SCAN": {"cell_angstrom": [10.5, 10.5, 30.0], "elements": "Si O O O O Si O Si O O O O O O O O Si O O O O Si Si O Si Si Si Si O O O O O O O O O Si O O O Si Si O O O Si O Si Si Si Si O O Si O O O O O O O Si Si O O Si Si O Si O O Hf O O O Hf O O Hf O Hf Hf Hf O O O Hf Hf Hf O O O O O O O O O O O Hf O Hf Hf O O O Hf Hf O Hf O Hf O O O O O Hf Hf O O O O O Hf O O O O Hf Hf O Hf O O O O O O O Hf Hf O O O O Ce O Ce O O O Ce O O O Sr O O Ce Ce Sr Ce O", "tags": "1111100110011010000000000111011101111111110010011001101101101011000000012121111111212112121212121221222211211111112122222122211122122111222212221111111111111111111111", "positions_angstrom": [[2.689, 0.346, 11.39], [6.265, 4.015, 14.438], [0.714, 9.785, 16.018], [2.523, 9.954, 12.703], [4.114, 0.0, 10.688], [8.188, 0.898, 7.094], [1.486, 5.811, 5.445], [3.2, 2.652, 13.059], [0.287, 7.605, 11.448], [5.612, 6.841, 7.442], [10.018, 4.666, 8.704], [8.241, 3.434, 10.192], [4.382, 0.98, 18.543], [2.063, 1.444, 8.065], [8.569, 8.712, 10.791], [3.98, 1.221, 6.116], [5.26, 0.381, 6.687], [0.76, 6.857, 7.76], [5.217, 0.581, 8.288], [10.128, 4.132, 6.198], [8.543, 2.496, 7.421], [6.962, 6.324, 8.24], [1.515, 7.2, 6.354], [6.756, 0.891, 6.282], [4.861, 9.972, 9.396], [3.006, 8.458, 13.157], [9.285, 2.227, 10.639], [9.99, 2.493, 13.473], [9.312, 0.175, 6.12], [1.446, 5.585, 12.59], [6.822, 4.769, 12.08], [1.837, 7.902, 14.098], [3.102, 7.544, 6.568], [8.35, 1.003, 11.149], [4.379, 3.661, 12.549], [2.62, 1.911, 11.732], [6.262, 9.378, 9.995], [2.053, 5.165, 14.021], [1.572, -0.032, 10.29], [10.273, 1.677, 9.459], [6.593, 5.502, 9.596], [5.943, 3.616, 12.904], [1.259, 4.335, 6.158], [4.125, 8.691, 8.703], [1.632, 5.846, 9.994], [7.865, 5.227, 7.375], [2.407, 1.551, 6.435], [8.84, 5.897, 16.464], [9.198, 7.402, 11.589], [0.943, 5.465, 8.581], [9.067, 4.085, 7.453], [7.777, 9.143, 9.426], [9.656, 3.905, 14.257], [0.387, 9.993, 7.984], [7.52, 1.017, 12.584], [6.416, 2.18, 12.388], [1.448, 0.438, 5.739], [6.951, 10.174, 13.083], [3.6, 5.524, 14.31], [7.754, 7.709, 8.673], [10.161, 2.788, 11.873], [8.077, 10.421, 8.439], [7.653, 4.867, 10.671], [1.605, 6.656, 11.41], [0.643, 8.482, 5.802], [5.111, 9.277, 6.363], [0.287, 9.986, 6.361], [4.492, 8.036, 7.246], [2.027, 2.975, 5.701], [0.948, 0.635, 8.985], [1.867, 4.512, 7.662], [2.947, 7.558, 11.73], [9.26, 9.746, 22.618], [1.151, 5.601, 15.306], [5.379, 9.739, 24.104], [7.011, 7.839, 18.402], [10.915, 0.962, 19.934], [7.242, 9.584, 16.618], [1.927, 0.958, 18.39], [3.068, 6.25, 18.818], [6.867, 6.216, 20.292], [5.731, 7.945, 20.079], [1.426, 0.985, 23.715], [3.086, 9.802, 18.797], [8.145, 0.997, 22.335], [9.576, 8.0, 18.444], [6.815, 9.681, 20.226], [6.677, 0.992, 23.729], [8.292, 6.215, 18.745], [4.017, 6.23, 22.624], [7.12, 1.005, 18.528], [2.57, 9.732, 24.143], [6.797, 2.767, 20.289], [5.38, 6.234, 24.106], [4.311, 6.261, 20.462], [2.572, 6.23, 24.143], [8.671, 2.893, 16.782], [7.825, 6.246, 24.157], [2.575, 2.731, 24.142], [1.573, 6.271, 20.265], [5.43, 4.49, 22.141], [1.428, 7.983, 23.72], [5.426, 0.987, 22.143], [1.427, 4.482, 23.719], [3.081, 2.716, 18.686], [0.77, 2.243, 16.574], [5.383, 2.742, 24.098], [3.466, 2.958, 16.629], [8.247, 2.698, 18.77], [10.88, 8.013, 20.012], [1.829, 4.582, 18.35], [5.713, 1.004, 20.033], [4.413, 4.588, 18.463], [11.031, 4.505, 20.077], [10.672, 0.997, 22.131], [4.277, 2.793, 20.41], [10.677, 7.991, 22.136], [5.43, 7.982, 22.146], [10.63, 9.746, 24.089], [6.676, 4.492, 23.731], [9.263, 6.246, 22.624], [9.65, 4.517, 18.624], [8.148, 7.994, 22.338], [7.826, 2.743, 24.151], [7.822, 9.744, 24.148], [9.586, 0.782, 18.432], [5.744, 4.484, 20.03], [3.459, 6.513, 16.775], [2.899, 0.982, 22.327], [10.631, 6.24, 24.097], [9.546, 2.675, 20.416], [9.261, 2.747, 22.62], [4.016, 9.733, 22.626], [4.291, 9.739, 20.492], [8.188, 9.685, 18.74], [9.506, 9.696, 20.456], [10.674, 4.494, 22.135], [2.903, 7.981, 22.334], [8.147, 4.499, 22.34], [2.899, 4.482, 22.329], [1.559, 2.737, 20.111], [10.633, 2.742, 24.091], [6.678, 7.99, 23.733], [4.015, 2.734, 22.621], [8.565, 1.648, 13.663], [8.493, 7.233, 13.044], [7.111, 4.494, 18.444], [2.068, 3.533, 13.838], [1.51, 7.941, 16.174], [3.32, 9.573, 16.622], [8.026, 5.575, 14.655], [0.525, 1.437, 14.104], [4.426, 8.48, 13.891], [9.521, 6.282, 20.446], [10.469, 4.102, 16.56], [6.141, 6.579, 15.606], [1.848, 7.972, 18.433], [8.81, 5.983, 10.852], [9.156, 0.659, 15.859], [4.443, 8.086, 18.527], [3.698, 1.573, 14.131], [5.502, 8.518, 16.417], [2.233, 1.023, 15.652], [6.198, 8.207, 12.39], [4.556, 4.752, 16.06], [1.544, 9.734, 20.192]]}, "run_times": ["melt and quench of 2 cells with the learned potential PET-MAD, 64 runs (166 atoms): 2,033 to 5,588 s each on 4 vCPUs (AMD EPYC, Intel Xeon).", "r²SCAN relaxation, 128 runs (166 atoms): 487 to 14,001 s each on 16 vCPUs (AMD EPYC, Intel Xeon).", "HSE06 single point, 4 runs (166 atoms): 531 to 1,068 s each on 16 vCPUs (AMD EPYC, Intel Xeon)."]}